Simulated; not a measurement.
{"formula": "CaAuInGa", "space_group": "Cmc2_1", "property": "Mössbauer parameters", "of": {"nucleus": "197Au"}, "method": {"name": "r²SCAN", "program": "dft", "known_error": "Those of linear gold(I) were 11 to 38% too small, and those of square-planar gold(III) up to 1.9 mm/s off, most of all where the measured one is near zero."}, "notes": ["Spin–orbit coupling is left out, which can move the gradients at and beside Au and In. In our tests it moved some heavy elements' by next to nothing, and Bi's in Bi₂Se₃ by over half.", "The line was fitted to shifts from −1.47 to +2.45 mm/s, so one outside that range may be further off."], "caution": "The crystal's structure or ground state is in some doubt; see the notes after the results.", "structure": {"cell": {"a": 4.546, "b": 10.613, "c": 7.164}, "sites": [["Ca", "4a", 0, 0.0851, 0], ["Au", "4a", 0, 0.2047, 0.4749], ["In", "4a", 0, 0.3804, 0.1792], ["Ga", "4a", 0, 0.357, 0.7839]], "relaxed_in": "r²SCAN", "starting_structure": "a calculated one from the Open Quantum Materials Database"}, "values": {"sites": {"Au": {"isomer_shift_mm_per_s": null, "quadrupole_splitting_mm_per_s": -0.9, "Vzz_1e21_V_per_m2": -8.29, "asymmetry": 0.36, "Vzz_axis": "along a"}}}, "ground_state": {"method": "r²SCAN", "program": "dft", "energy_above_hull_meV_per_atom": 22, "magnetic_order": "none"}, "notes_on_the_results": {"notes": ["The parameters are for atoms at rest. Velocities are for the γ ray of 77.3 keV. The splitting has the sign of eQVzz, for the ground level's tabulated quadrupole moment Q of +547 mb (Stone, IAEA, INDC(NDS)-0833, 2021).", "At Au the isomer shift comes out as +3.57 mm/s.", "By Löwdin's projections in the DFT code, Au's d orbitals hold 9.57 electrons, and dxy + dx²−y² − (dxz + dyz)/2 − dz² is +0.01, with z along the axis of Vzz. These counts move charge from anions to cations, so they compare only between sites with like neighbours, and to about 0.03 electron. A positive imbalance makes Vzz more positive, but uneven p orbitals, which aren't counted, often outweigh it.", "The isomer shift is against a source in Pt, from the density at the nucleus by a straight line that is fitted to the measured shifts of 12 sites. It misses those by nearly a fifth of their range, so the shift isn't given as a value.", "The remaining notes are on the crystal's structure and ground state.", "Another structure of this formula, one from OQMD in space group C2/m, lies 21 meV per atom below the crystal."]}, "run_times": {"this_property": ["r²SCAN single point with electric field gradients (8 atoms, 2,304 k-points): 2.1 min on 4 vCPUs (Intel Xeon).", "r²SCAN single point with electric field gradients on a coarser k-mesh as a check (8 atoms, 1,120 k-points): 96 s on 4 vCPUs (Intel Xeon).", "r²SCAN single point (8 atoms, 576 k-points): 57 s on 4 vCPUs (AMD EPYC).", "Together these used 19 vCPU-minutes."]}}